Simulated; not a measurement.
{"formula": "YCuS2", "space_group": "P2_12_12_1", "property": "surface energy and band edges", "of": {"face": "(0 1 1)", "termination": "Cu, with S at 0.39 Å beneath it as cut"}, "method": {"name": "r²SCAN on a slab, with HSE06 for the band edges that are marked so", "program": "dft", "known_error": "In our tests on ten faces, ionisation energies were on average 0.4 eV off in HSE06 and 0.8 in r²SCAN, and up to 1.1 and 1.7 too low (MgO), and seven faces' affinities 0.3 and 0.4 eV off on average, and up to 0.9 and 1.2; the surface energy is untested."}, "notes": ["The band edges are the crystal's own, and leave out the face's states in the gap.", "The slab is bare and stoichiometric. A learned potential (PET-OMat) chose its cut and starting positions, from which r²SCAN relaxed it, with its middle held. A reconstruction may have been missed.", "The remaining notes are on the crystal's structure and ground state.", "r²SCAN puts Cu's and Ag's filled d levels too high, so such a compound's gap is typically 0.6 to 1.1 eV too narrow, and can close."], "caution": "Some of these results are doubtful; see the notes after them.", "values": {"surface_energy_J_per_m2": 0.57, "ionisation_energy_eV": 5.48, "electron_affinity_eV": 4.14, "ionisation_energy_hse06_eV": 6.04, "electron_affinity_hse06_eV": 3.94, "gap_at_face_eV": 0.95, "filled_surface_states_above_valence_top_eV": 0.1, "empty_surface_states_below_conduction_bottom_eV": 0.29, "tensile_surface_stress_averaged_over_directions_N_per_m": 0.6, "outer_atoms_move_out_from_slab_middle_A": {"Cu": -1.35}}, "structure": {"cell": {"a": 4.21, "b": 6.059, "c": 12.557}, "sites": [["Y", "4a", 0.2272, 0.1862, 0.1233], ["Cu", "4a", 0.008, 0.3111, 0.6287], ["S", "4a", 0.2266, 0.1127, 0.7767], ["S", "4a", 0.2331, 0.5241, 0.9804]], "relaxed_in": "r²SCAN", "starting_structure": "a calculated one from the Materials Cloud three-dimensional crystals database, as copied in the data set Massive Atomic Diversity", "slab": {"atoms": 48, "thickness_A": 16.4, "surface_cell": {"a": 4.21, "b": 13.94, "gamma": 90.0}}}, "ground_state": {"method": "r²SCAN", "program": "dft", "energy_above_hull_meV_per_atom": 52, "magnetic_order": "none"}, "notes_on_the_results": {"notes": ["Relaxing forms new Cu–S bonds of 2.35 Å in place of severed ones.", "It moves Cu atoms by up to 1.7 Å, so the values are of a face that has rearranged, and may no longer end as it was cut.", "The cut breaks 10.2 Cu–S (2.38 to 2.44 Å) and 3.4 Y–S (2.65 Å) bonds per nm², besides 6.8 Y–Cu (3.21 to 3.24 Å) contacts, for the two new faces together.", "The remaining notes are on the crystal's structure and ground state.", "The crystal lies 52 meV per atom above another structure of this formula, one from the Materials Project in space group Pnma."]}, "run_times": {"this_property": ["The learned potential PET-OMat, first guess at the structure, which DFT may not use (16 atoms): 8 s on 4 vCPUs (AMD EPYC).", "The learned potential PET-OMat, screening and relaxations of candidate slabs, 3 runs (at most 128 atoms): from 42 s (1 face) to 9.6 min (13 faces) on 16 vCPUs (AMD EPYC), summing to 12 min.", "r²SCAN relaxation in a fixed cell, 8 runs (cell with vacuum): from 10 s (16 atoms, 12 k-points, 5 steps) to 52 s (48 atoms, 8 k-points, 7 steps) on 16 vCPUs (AMD EPYC), summing to 3.7 min.", "r²SCAN single point, 9 runs: from 11 s (16 atoms, 6 k-points, cell with vacuum) to 43 s (32 atoms, 8 k-points, cell with vacuum) on 4 vCPUs (AMD EPYC), summing to 3.4 min.", "r²SCAN single point, 6 runs (cell with vacuum): from 14 s (32 atoms, 20 k-points) to 36 s (48 atoms, 21 k-points) on 16 vCPUs (AMD EPYC), summing to 2.2 min.", "r²SCAN single point with band energies, 4 runs (cell with vacuum): from 37 s (32 atoms, 20 k-points, bands at 26 k-points) to 86 s (48 atoms, 21 k-points, bands at 21 k-points) on 16 vCPUs (AMD EPYC), summing to 4.0 min.", "r²SCAN single point with band energies, 2 runs (16 atoms, bands at 1 k-point): 15 s (30 k-points) and 19 s (64 k-points) on 4 vCPUs (AMD EPYC).", "HSE06 single point with band energies (16 atoms, 64 k-points, bands at 2 k-points): 52 s on 16 vCPUs (AMD EPYC).", "HSE06 single point, 4 runs (cell with vacuum): from 16 s (16 atoms, 6 k-points) to 2.0 min (32 atoms, 8 k-points) on 16 vCPUs (AMD EPYC), summing to 3.2 min.", "Together these used 7.2 vCPU-hours.", "These runs were for 4 cuts of its faces together."]}}